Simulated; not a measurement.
{"property": "binding of a point defect to a dislocation", "host": "BP", "host_structure": "zinc-blende", "dislocation": "30° Shockley partial", "burgers_vector": "1/6⟨112⟩, 1.85 Å long", "line": "⟨110⟩", "glide_plane": "{111}", "core": "B core", "form": "glide set, with its core atoms paired along the line", "defect": "Te in place of P", "series": ["Substitutes for P, and its vacancy, at the 30° Shockley partial (B core) in BP, by defect", "Te in place of P at the dislocations of BP, by dislocation"], "definition": "The defect's energy in the perfect crystal less that at its best place found at the core, each over the same cell without it, so that a positive value means attraction. The defect is defined by the atoms added and removed, and may take any shape. The main value has the Fermi level at the middle of each method's own gap, and on each side the charge that HSE06 makes stable there, among those found. The cores' own bands keep their filling.", "cell": "A periodic cell of 576 atoms, 12.8 Å long along the line, has two straight dislocations of opposite sign, joined by a ribbon of intrinsic stacking fault. Each lies 15 Å from the nearest other, and the cell was strained to cancel its mean stress, except along the line. The two cores are chemically unlike, and can carry opposite charges, which shifts each one's electrostatic potential. One dislocation takes the defect.", "method": "Plane-wave PAW DFT in our DFT code, at 0 K, with no vibrations or spin–orbit coupling. Every run has a cutoff of 330 eV (the middle of its fade, and below the program's default for many elements) and Gaussian smearing of 0.01 eV. r²SCAN relaxed the structures, at its own lattice. The values in HSE06 and a dielectric-dependent r²SCAN hybrid (11.4% exact exchange, which is 1/ε∞ in r²SCAN) are single points on those. Each supercell's energy follows our DFT code's search for lower electronic states, magnetic ones included. The reference is a perfect supercell of 576 atoms with the same length along the line. Forces are under 0.02 eV/Å, at the k-point (¼, ¼, ¼). Charged cells have Kumagai and Oba's correction, with r²SCAN's static permittivity (a mean of 8.8), and the two cells are aligned by the potential at the atoms farthest from the cores. A charge counts only where our own test finds its carriers bound to the defect, and not spread through the cell or along a core. A carrier that only a hybrid's own relaxation would trap is missed.", "search": "At the core the learned potential PET-MAD made 68 relaxations, from unlike sites and from random leaps. At each charge of the main search another learned potential relaxed 48 starts. DFT relaxed 14 structures: the lowest of those and some sites picked for their strain or bonding, and at other charges its own lowest and some with a bond opened. The perfect crystal was searched likewise, with 3 in DFT.", "known_errors": "This kind of calculation missed its small check against measurements. In Si, r²SCAN binds neutral O 44% and neutral B 90% more strongly than measured, and neutral Au 53% more weakly, though measurements average over sites. A weaker check of sites, mostly against images of nitride alloys, passed with 9 of 10: in eight cases in GaN, AlN and diamond (four from one experiment) r²SCAN puts the solute on the observed side of the core, as its size alone would, and in GaN it picks the dislocation that gathers more Al, but not the one that gathers more Mg. Binding energies in other hosts, and the charge levels, are unchecked. In 15 repeats, a cell with 1.8 times the atoms changed r²SCAN's binding by 0.025 eV (3%) on average, and by up to 0.08 eV (20%) for a charged dopant in GaAs. In 5, a longer line changed it by 0.016 eV (1%) on average. In 29 random cases, two searches from different seeds, one twice as wide and neither with exchanges of atoms, gave main values within 0.05 eV in 25. For a vacancy and an interstitial in SiC they differed by 0.6 and 0.7 eV (19 and 66%). In 6 cases the energy at some charge differed by over 0.1 eV, so the other charges and the levels are less sure. On 67 bindings in 14 semiconductors, r²SCAN in VASP differed by 0.024 eV (2%) on average, and at most by 0.18 eV (43%), for Cu in InP. That leaves out five in which VASP ended in another spin state, and those in which it gave no value. In 58 tests of r²SCAN, PBEsol and RPBE on small cells, these settings gave forces within 0.5% of those at 600 eV with the default cores.", "doubts": ["A charged defect's binding here includes the electrostatic potential of a charged line, which depends on the distance to the other core, and in a real crystal on its screening."], "charge": {"at_the_core": 1, "in_the_perfect_crystal": 1}, "binding_energy_eV": {"r²SCAN": 1.06, "HSE06": 1.05, "dielectric-dependent r²SCAN hybrid": 1.07}, "agreement": "All find attraction. They span 0.02 eV, or 2% of their mean size.", "by_charge": {"+1": {"r²SCAN at the core": "4 B at 2.21–2.25 Å, 0.0 μB", "r²SCAN in the perfect crystal": "4 B at 2.18 Å, 0.0 μB", "binding_eV": {"r²SCAN": 1.06, "HSE06": 1.05}}, "0": {"r²SCAN at the core": "leaves electrons in a band", "r²SCAN in the perfect crystal": "leaves electrons in a band"}, "−1": {"r²SCAN at the core": "changes the other dislocation's bonds, probably by passing carriers to it", "r²SCAN in the perfect crystal": "leaves electrons in a band"}}, "charge_levels": {"about": "Transitions between the charges that count, in eV above the perfect crystal's valence edge, so with no shallow, hydrogen-like ones. HSE06 has only the charges that r²SCAN makes stable, or nearly so, in or near its gap, at the core or in the crystal. The core's are given only within the window in which the clean core stays neutral, as judged by the clean array's bands and by opening a bond to trap two carriers.", "r²SCAN": {"crystal's_gap": 1.42, "in_the_perfect_crystal": "none found", "window": [0.15, 1.15], "at_the_core": "none found", "binding_eV_with_the_Fermi_level_at_the_window's_ends": [1.06, 1.06]}, "HSE06": {"crystal's_gap": 1.96, "in_the_perfect_crystal": "none found", "window": [0.16, 1.69], "at_the_core": "none found", "binding_eV_with_the_Fermi_level_at_the_window's_ends": [1.05, 1.05]}}, "by_place": {"about": "r²SCAN's binding at each unlike place that it relaxed, with the charge +1 there and in the perfect crystal.", "columns": ["x from the core's middle (Å)", "y", "the clean site's volume (% over the crystal's)", "nearest atoms", "binding (eV)"], "rows": [[1.6, -0.2, 11.2, "4 B at 2.21–2.25 Å", 1.06], [-1.4, -0.2, 10.8, "4 B at 2.21–2.25 Å", 1.0], [-0.4, -2.8, 7.2, "4 B at 2.15–2.29 Å", 0.88], [-0.3, -2.8, 5.3, "4 B at 2.14–2.29 Å", 0.85], [-1.6, -0.2, -0.5, "4 B at 2.12–2.20 Å", 0.32], [6.6, 7.6, 0.0, "4 B at 2.17–2.18 Å", 0.03, "between the dislocations"], [-0.8, 5.1, -3.7, "4 B at 2.12–2.17 Å", -0.21]]}, "structures_in_r²SCAN": {"about": "Of the main states. Atoms are given in Å from the guest, with z along the line, and at the core y normal to {111}. The crystal's nearest neighbours are 1.96 Å apart. A Löwdin charge depends on its basis, and suits only a comparison of the two places.", "clean_core": {"period_ang": 6.42, "in_6.42_ang_of_line": {"rings_of_3_4_5_or_7_atoms": {"5": 3}, "atoms_without_their_four_usual_neighbours": {"B bonded to 1 B and 3 P": 2}}, "shortest_and_longest_bonds_ang": {"B–P": [1.9, 2.07], "B–B": [1.89, 1.89]}, "least_and_greatest_bond_angle_deg": [88, 128]}, "at_the_core": {"ang_from_the_core's_middle": 1.6, "side": "level with its middle", "clean_site's_Voronoi_volume_percent_over_the_crystal's": 11.2, "clean_site's_neighbours": {"B": 4}, "electron's_potential_energy_at_the_clean_site_over_the_far_atoms'_eV": 0.34, "nearest_atoms": "4 B at 2.21–2.25 Å", "ang_off_its_site": 0.1, "host_atoms_that_moved_over_0.3_bonds": 0, "Lowdin_charge_e": 1.03, "moment_added_to_the_cell_muB": 0.0, "charge_correction_eV": 0.1, "atoms": ["Te 0.00 0.00 0.00", "B 1.14 0.71 -1.76", "B -0.12 -2.19 -0.34", "B 1.22 0.70 1.75", "B -1.71 0.93 1.12", "P 0.86 -2.71 1.31", "P -1.56 2.74 0.42", "P 0.16 0.00 3.20", "P 1.19 2.66 -1.47", "P 0.20 -0.01 -3.32", "B 0.30 3.30 0.21", "P 2.96 -0.04 1.55", "P -3.29 0.01 0.67", "P 2.92 -0.04 -1.67", "P -2.04 -2.63 -0.62", "B -1.53 0.85 2.92", "P 1.22 2.66 1.79", "P 0.86 -2.70 -1.94", "B -0.07 -1.98 2.89"]}, "in_the_perfect_crystal": {"nearest_atoms": "4 B at 2.18 Å", "ang_off_its_site": 0.0, "host_atoms_that_moved_over_0.3_bonds": 0, "Lowdin_charge_e": 1.18, "moment_added_to_the_cell_muB": 0.0, "charge_correction_eV": 0.1, "atoms": ["Te 0.00 0.00 0.00", "B -1.03 0.73 -1.78", "B -1.03 0.73 1.78", "B 2.06 0.73 0.00", "B 0.00 -2.18 0.00", "P 0.00 0.00 -3.26", "P 0.00 0.00 3.26", "P 2.83 0.00 -1.63", "P 2.83 0.00 1.63", "P 0.94 -2.67 -1.63", "P -0.94 2.67 -1.63", "P -0.94 2.67 1.63", "P 0.94 -2.67 1.63", "P 1.89 2.67 0.00", "P -2.83 0.00 -1.63", "P -2.83 0.00 1.63", "P -1.88 -2.67 0.00"]}}, "run_times": ["r²SCAN relaxation of the host alone in the dipole's cell, with a search for lower electronic states, in our DFT code (576 atoms): 23 s on one H100.", "a search of a defect's sites and shapes, with the learned potential PET-MAD, 2 runs (576 atoms): 256 to 293 s each on 16 vCPUs (AMD EPYC 9755).", "r²SCAN relaxation of the defect in the dipole's cell, with a search for lower electronic states, in our DFT code, 14 runs (576 atoms): 19 to 142 s each on one H100.", "relaxations with a learned potential, and not DFT, 6 runs (576 atoms): 3 to 7 s each on one shared H100.", "HSE06 single point of the defect in the dipole's cell, with a search for lower electronic states, in our DFT code (576 atoms): 42 s on one H100.", "HSE06 single point of the host alone in the dipole's cell, with a search for lower electronic states, in our DFT code (576 atoms): 33 s on one H100.", "r²SCAN relaxation of carriers that the clean core traps, in the dipole's cell, with a search for lower electronic states, in our DFT code, 2 runs (576 atoms): 23 to 29 s each on one H100.", "dielectric-dependent r²SCAN hybrid single point of the defect in the dipole's cell, with a search for lower electronic states, in our DFT code (576 atoms): 52 s on one H100.", "dielectric-dependent r²SCAN hybrid single point of the host alone in the dipole's cell, with a search for lower electronic states, in our DFT code (576 atoms): 44 s on one H100.", "r²SCAN relaxation of the host alone in the perfect supercell, with a search for lower electronic states, in our DFT code (576 atoms): 20 s on one H100.", "r²SCAN relaxation of the defect in the perfect supercell, with a search for lower electronic states, in our DFT code, 3 runs (576 atoms): 19 to 36 s each on one H100.", "HSE06 single point of the defect in the perfect supercell, with a search for lower electronic states, in our DFT code (576 atoms): 39 s on one H100.", "HSE06 single point of the host alone in the perfect supercell, with a search for lower electronic states, in our DFT code (576 atoms): 32 s on one H100.", "dielectric-dependent r²SCAN hybrid single point of the defect in the perfect supercell, with a search for lower electronic states, in our DFT code (576 atoms): 43 s on one H100.", "dielectric-dependent r²SCAN hybrid single point of the host alone in the perfect supercell, with a search for lower electronic states, in our DFT code (576 atoms): 41 s on one H100."]}